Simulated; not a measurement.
{"formula": "ThOS", "space_group": "P4/nmm", "property": "relaxed structure and ground state", "method": {"name": "rev-vdW-DF2", "program": "VASP 6.6.1", "in_general": "The crystal is relaxed with density functional theory in VASP, a plane-wave PAW code, using rev-vdW-DF2, a nonlocal van der Waals functional, with spin. DFT starts from a learned potential's guess (PET-MAD or PET-OMat) where that lies near the starting structure, and from the starting structure too where the guess goes far. A few collinear magnetic orders are tried wherever a moment survives, and the relaxation keeps the starting symmetry unless such an order lowers it. All this is at 0 K, for perfectly ordered crystals, without zero-point energy, spin–orbit coupling or a Hubbard U. VASP gives the energies, forces and stresses, and our own optimiser moves the atoms and the cell, with the stress corrected for the finite cutoff."}, "notes": ["Thorium has no stable isotope, so this crystal is radioactive."], "structure": {"origin_choice": 2, "cell": {"a": 3.965, "c": 6.761}, "sites": [["Th", "2c", 0.25, 0.25, 0.2002], ["O", "2a", 0.75, 0.25, 0], ["S", "2c", 0.25, 0.25, 0.6385]], "relaxed_in": "rev-vdW-DF2", "starting_structure": "a measured one from the Crystallography Open Database", "before_relaxation": {"space_group": "P4/nmm", "origin_choice": 2, "cell": {"a": 3.958, "c": 6.747}, "sites": [["Th", "2c", 0.25, 0.25, 0.2008], ["O", "2a", 0.75, 0.25, 0], ["S", "2c", 0.25, 0.25, 0.6383]]}}, "values": {"volume_Å3_per_atom": 17.71, "density_g_per_cm3": 8.75, "formation_energy_eV_per_atom": -3.217, "band_gap_eV": 1.09, "least_direct_gap_eV": 1.09, "magnetic_order": "none"}, "measured": ["Measured at 100 K: a = 3.958 Å and c = 6.747 Å (Koscielski et al., Inorganic Chemistry, 2012; COD 4329799). The relaxed volume is 0.6% larger. In the measured cell, the relaxed fractional coordinates put every atom within 0.01 Å of its measured place."], "notes_on_the_results": {"notes": ["Relaxed ThOS: space group P4/nmm, 6 atoms in the primitive cell, 17.71 Å³ per atom, 8.75 g/cm³", "Neighbours: Th has 4 O at 2.40 Å and 5 S (1 at 2.96 and 4 at 3.01 Å) [1 more S at 3.80 Å]. O has 4 Th at 2.40 Å. S has 5 Th (1 at 2.96 and 4 at 3.01 Å). The shortest Th–Th distance is 3.90 Å.", "Formation energy: −3.217 eV per atom, from fcc Th (space group Fm-3m), O₂ molecules and orthorhombic S₈ (space group Fddd).", "Magnetism: no moments survive from a start with parallel spins.", "Band gap (rev-vdW-DF2): 1.09 eV, direct, at Γ."]}, "run_times": {"this_calculation": ["VASP, rev-vdW-DF2 single point, 2 runs (6 atoms): 30 s (192 k-points) and 33 s (75 k-points, spin-polarised, light settings) on 16 vCPUs.", "The learned potential PET-OMat, finite-difference Hessian to precondition DFT's relaxation (6 atoms): 8 s on 4 vCPUs (Intel Xeon).", "VASP, rev-vdW-DF2 relaxation (6 atoms, 75 k-points, 4 steps): 56 s on 16 vCPUs (AMD EPYC).", "VASP, rev-vdW-DF2 single point with band energies (6 atoms, 96 k-points, bands at 81 k-points): 33 s on 16 vCPUs (AMD EPYC).", "Together these used 41 vCPU-minutes."]}}